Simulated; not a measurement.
{"material": "amorphous Hf₀.₈Y₀.₂O₁.₁₆N₀.₅ on monolayer WSe₂", "family": "amorphous insulators on monolayer channels", "design": {"channel": "WSe2", "host": "Hf", "guest": "Y", "share": 0.2, "nitrogen": 0.3}, "what": "one periodic stack of amorphous Hf₀.₈Y₀.₂O₁.₁₆N₀.₅ and monolayer WSe₂, with two interfaces", "formula": "Hf36W12Y9H8N23O55Se24", "method": "A stack is periodic, with one perfect trigonal prismatic sheet of 12 formula units between the two faces of a film of the insulator. The film was melted and quenched alone by the learned potential PET-MAD, with every mass set to 25 u, and four hydrogens on each face, which extra anions balance (two H₂O in an oxide). Restraints kept it within 21 Å, the anions apart, and each hydrogen on an anion near its face. That potential, with D3's dispersion, laid the sheet on the film and set the stack's height. Then r²SCAN+rVV10 relaxed its atoms for up to about eight steps at Γ, and r²SCAN at one other k-point lined up the sheet and the film's middle by the potentials at their atoms. The insulator's edges are medians over 6 cells of the glass alone, which PET-MAD quenched and r²SCAN relaxed. They are from PBE0 with 1/ε∞ of exact exchange, in one snapshot of PET-MAD's zero-point and 300 K vibrations. The sheet is cut from the 2H crystal, as r²SCAN+rVV10 relaxes that. Its edges are the free sheet's in HSE06, each moved as spin–orbit coupling moves r²SCAN's. The code is our DFT code, but for the crystal, the spin–orbit shifts and the glass's ε∞, which are VASP's.", "check_against_measurements": {"summary": "This method failed its check, against 20 barriers for holes by photoemission on MoS₂ and WS₂ of one or more layers. A change of insulator was 1.31 eV off (root mean square), where 0.5 was allowed and predicting no change gives 1.28. The values were 1.0 eV off, and the worst, one each of TiO₂ and ZnO, 2.5 eV. Three changes of channel on silica were 0.95 eV off, against 0.57. Six conduction edges by internal photoemission were from 0.4 eV too low to 1.4 eV too high. These figures are from before hydrogen was tethered to the anions in the melt. The channel's gap, which the barrier for electrons subtracts, is unchecked, as are the density, the permittivity and the bonds.", "properties": {}}, "caveats": ["The barriers rest on the dipoles of the film's faces, which the potential and the assumed amount of hydrogen set, and the standard errors leave that out. The potential feels no long-range field, and nothing keeps a film unpolarised. So a stack's barriers are for the film's middle, between faces whose own can differ by 2 eV. An insulator that is grown on a sheet may meet it quite differently, and its screening of the sheet's gap isn't included.", "A stack has a gap if r²SCAN gives it over 0.3 eV at its one k-point. The others are averaged in, and the mean is unsound if they are the majority.", "By our own rule, a cell is partly crystallised if its cations' strongest Bragg peak is over half a perfect crystal's. Glassy ones have 0.15 to 0.4 of it, and some lie between.", "The hybrid's gaps of these glasses can miss those of real films by about 2 eV either way. Silica's is 9.9 eV against a measured 8.9 (Afanas'ev and Stesmans, 2000).", "The quick quench leaves defects in some films, such as molecules of water, or silicon with under four anions."], "this_stack": {"electron_barrier_ev": 1.407, "hole_barrier_ev": 1.101, "r2scan_gap_at_one_k_point_ev": 2.183}, "mean_of_all_stacks": {"electron_barrier_ev": 1.687, "hole_barrier_ev": 0.821, "percent_with_a_gap": 100.0}, "partly_crystallised": false, "strongest_bragg_peak_of_the_cations": 0.245, "closest_pair_across_without_hydrogen": {"atoms": "Se–O", "angstrom": 2.99}, "hydrogens_on_no_anion": 0, "oxygens_with_two_or_more_hydrogens": 0, "quench_ps": 14.7, "structure_from_learned_potential": {"lattice_angstrom": [[11.424, 0.0, 0.0], [-5.712, 9.894, 0.0], [0.0, 0.0, 24.744]], "sites_fractional": [["W", 0.1865, 0.6824, 0.0627], ["Se", 0.8545, 0.35, 0.9949], ["Se", 0.8517, 0.3476, 0.1295], ["W", 0.3538, 0.0154, 0.0605], ["Se", 0.0194, 0.6823, 0.9959], ["Se", 0.0198, 0.6831, 0.1297], ["W", 0.1859, 0.1821, 0.061], ["Se", 0.853, 0.8488, 0.9949], ["Se", 0.8531, 0.8491, 0.1298], ["W", 0.3541, 0.5165, 0.062], ["Se", 0.0182, 0.1819, 0.9948], ["Se", 0.0202, 0.181, 0.1294], ["W", 0.5198, 0.8489, 0.0617], ["Se", 0.1857, 0.5138, 0.9965], ["Se", 0.1865, 0.5154, 0.1297], ["W", 0.5204, 0.3495, 0.0608], ["Se", 0.1854, 0.0146, 0.994], ["Se", 0.1889, 0.0174, 0.1276], ["W", 0.6863, 0.6825, 0.0623], ["Se", 0.353, 0.3496, 0.9939], ["Se", 0.3528, 0.349, 0.1273], ["W", 0.8525, 0.015, 0.0623], ["Se", 0.5203, 0.6823, 0.9946], ["Se", 0.5197, 0.6828, 0.1294], ["W", 0.6874, 0.1819, 0.0611], ["Se", 0.3519, 0.8463, 0.9943], ["Se", 0.3537, 0.8506, 0.1288], ["W", 0.8525, 0.5152, 0.0626], ["Se", 0.5209, 0.1825, 0.9934], ["Se", 0.5213, 0.1823, 0.127], ["W", 0.0194, 0.8494, 0.0623], ["Se", 0.6879, 0.5169, 0.9945], ["Se", 0.6848, 0.5144, 0.1293], ["W", 0.0187, 0.3473, 0.0629], ["Se", 0.6868, 0.0146, 0.9942], ["Se", 0.6859, 0.0157, 0.1291], ["O", 0.0898, 0.8499, 0.5212], ["Y", 0.7955, 0.7784, 0.5958], ["N", 0.9492, 0.843, 0.7582], ["O", 0.2282, 0.8007, 0.7087], ["O", 0.746, 0.3668, 0.3288], ["O", 0.7247, 0.0489, 0.4204], ["O", 0.8338, 0.6125, 0.5625], ["O", 0.9864, 0.9467, 0.6241], ["Hf", 0.0036, 0.0246, 0.6979], ["Hf", 0.7955, 0.8774, 0.7867], ["Hf", 0.8193, 0.6203, 0.7495], ["Y", 0.6929, 0.6594, 0.4491], ["O", 0.2264, 0.603, 0.6503], ["Hf", 0.6774, 0.9786, 0.6869], ["O", 0.4283, 0.8536, 0.3654], ["Hf", 0.3188, 0.828, 0.63], ["N", 0.1985, 0.6552, 0.4717], ["O", 0.1396, 0.6301, 0.8905], ["N", 0.2814, 0.8341, 0.8169], ["O", 0.2994, 0.4957, 0.4475], ["Hf", 0.3759, 0.699, 0.4195], ["Hf", 0.3505, 0.1538, 0.6818], ["O", 0.5995, 0.5707, 0.6069], ["O", 0.4721, 0.2202, 0.5286], ["Hf", 0.4088, 0.8177, 0.7632], ["Hf", 0.8418, 0.9992, 0.467], ["N", 0.9275, 0.6998, 0.3083], ["O", 0.091, 0.9337, 0.2424], ["Y", 0.4674, 0.6417, 0.644], ["O", 0.47, 0.848, 0.4751], ["O", 0.4584, 0.9601, 0.5653], ["Hf", 0.1657, 0.2499, 0.4702], ["N", 0.5205, 0.3067, 0.6345], ["O", 0.6605, 0.8666, 0.6182], ["Hf", 0.5946, 0.8886, 0.5421], ["O", 0.7703, 0.1135, 0.3201], ["Hf", 0.4498, 0.3848, 0.5677], ["O", 0.1978, 0.6946, 0.2496], ["O", 0.1297, 0.31, 0.3876], ["N", 0.9436, 0.0704, 0.8092], ["N", 0.0436, 0.0502, 0.48], ["O", 0.3467, 0.5754, 0.3408], ["N", 0.5113, 0.1702, 0.3776], ["Hf", 0.3531, 0.9813, 0.3733], ["O", 0.9771, 0.4756, 0.5605], ["O", 0.5626, 0.4693, 0.5008], ["O", 0.1095, 0.5923, 0.3602], ["Hf", 0.2136, 0.1053, 0.2909], ["N", 0.8506, 0.4399, 0.6749], ["Y", 0.5444, 0.3213, 0.3129], ["Hf", 0.9305, 0.892, 0.3247], ["O", 0.0654, 0.3755, 0.2741], ["O", 0.4665, 0.8347, 0.682], ["N", 0.2774, 0.961, 0.4492], ["Y", 0.8911, 0.5407, 0.374], ["O", 0.9184, 0.3332, 0.3839], ["Hf", 0.1916, 0.3625, 0.6731], ["N", 0.6903, 0.6707, 0.8076], ["N", 0.3192, 0.0179, 0.6267], ["N", 0.0097, 0.6273, 0.7702], ["O", 0.1752, 0.7297, 0.5742], ["O", 0.0508, 0.3819, 0.8313], ["O", 0.3283, 0.4547, 0.6019], ["N", 0.0301, 0.092, 0.3024], ["O", 0.3295, 0.6313, 0.7853], ["Hf", 0.9799, 0.2278, 0.3264], ["Y", 0.1925, 0.523, 0.5614], ["Hf", 0.0548, 0.5699, 0.694], ["N", 0.6633, 0.1405, 0.6583], ["N", 0.7277, 0.8292, 0.5117], ["Y", 0.4794, 0.4725, 0.7807], ["O", 0.9184, 0.6999, 0.4447], ["Hf", 0.874, 0.287, 0.642], ["Hf", 0.9513, 0.2469, 0.7747], ["N", 0.054, 0.4077, 0.718], ["Hf", 0.5413, 0.1569, 0.5922], ["O", 0.7388, 0.3119, 0.5776], ["N", 0.3921, 0.2111, 0.2378], ["N", 0.846, 0.8886, 0.3977], ["Hf", 0.0705, 0.9046, 0.4402], ["O", 0.6965, 0.2768, 0.4568], ["O", 0.1957, 0.1838, 0.6502], ["Hf", 0.1332, 0.8488, 0.7712], ["O", 0.8129, 0.6574, 0.6708], ["Hf", 0.1395, 0.5751, 0.816], ["N", 0.0302, 0.3152, 0.4916], ["Hf", 0.8464, 0.3058, 0.5106], ["O", 0.188, 0.0448, 0.738], ["Hf", 0.1926, 0.5576, 0.2973], ["Hf", 0.7288, 0.4833, 0.6261], ["O", 0.3345, 0.2704, 0.4328], ["Hf", 0.6529, 0.2655, 0.7274], ["Hf", 0.1563, 0.1399, 0.8061], ["Hf", 0.5236, 0.2997, 0.4493], ["O", 0.0551, 0.3268, 0.6121], ["O", 0.7676, 0.2236, 0.7724], ["N", 0.5767, 0.4598, 0.3896], ["Y", 0.6557, 0.895, 0.3556], ["O", 0.8887, 0.1337, 0.6876], ["O", 0.3193, 0.9852, 0.2922], ["O", 0.6153, 0.9079, 0.7681], ["O", 0.1509, 0.9734, 0.843], ["O", 0.4621, 0.1244, 0.7369], ["O", 0.5505, 0.704, 0.4087], ["O", 0.3343, 0.2997, 0.3227], ["O", 0.9302, 0.4845, 0.4606], ["O", 0.7428, 0.833, 0.2863], ["O", 0.3793, 0.478, 0.7075], ["O", 0.7542, 0.0902, 0.5286], ["O", 0.3216, 0.3016, 0.8241], ["O", 0.411, 0.7242, 0.5743], ["Hf", 0.9933, 0.6382, 0.518], ["Hf", 0.7131, 0.2043, 0.3794], ["Hf", 0.1339, 0.8142, 0.2808], ["O", 0.2585, 0.2565, 0.5391], ["O", 0.1205, 0.2257, 0.7388], ["Hf", 0.0889, 0.4535, 0.4308], ["Y", 0.1605, 0.0461, 0.57], ["N", 0.6413, 0.4343, 0.7472], ["N", 0.1301, 0.936, 0.356], ["O", 0.7907, 0.8889, 0.7058], ["Hf", 0.382, 0.4335, 0.3818], ["Hf", 0.2974, 0.8454, 0.5047], ["H", 0.8637, 0.6462, 0.2771], ["H", 0.4079, 0.1482, 0.2137], ["H", 0.7386, 0.8484, 0.2483], ["H", 0.3934, 0.283, 0.2128], ["H", 0.2201, 0.9836, 0.8679], ["H", 0.1008, 0.5596, 0.9173], ["H", 0.2955, 0.844, 0.8576], ["H", 0.7003, 0.6434, 0.8461]]}, "structure_after_r2scan": {"lattice_angstrom": [[11.424, 0.0, 0.0], [-5.712, 9.894, 0.0], [0.0, 0.0, 24.744]], "sites_fractional": [["W", 0.2368, 0.7373, 0.0616], ["Se", 0.9047, 0.4045, 0.994], ["Se", 0.9043, 0.4039, 0.1287], ["W", 0.4038, 0.0708, 0.0605], ["Se", 0.0708, 0.7388, 0.9942], ["Se", 0.07, 0.7381, 0.129], ["W", 0.2369, 0.2375, 0.0604], ["Se", 0.9033, 0.9041, 0.9932], ["Se", 0.9035, 0.9044, 0.129], ["W", 0.4046, 0.5715, 0.0614], ["Se", 0.0702, 0.2376, 0.9932], ["Se", 0.071, 0.2369, 0.1287], ["W", 0.5705, 0.9046, 0.0611], ["Se", 0.239, 0.5714, 0.9944], ["Se", 0.2376, 0.5706, 0.1292], ["W", 0.5709, 0.4042, 0.0606], ["Se", 0.2363, 0.0701, 0.993], ["Se", 0.2356, 0.0698, 0.1272], ["W", 0.7375, 0.7381, 0.0611], ["Se", 0.4043, 0.4051, 0.9932], ["Se", 0.4039, 0.4043, 0.1278], ["W", 0.9039, 0.0707, 0.0609], ["Se", 0.5707, 0.7379, 0.9937], ["Se", 0.5713, 0.7386, 0.1288], ["W", 0.7377, 0.2372, 0.0607], ["Se", 0.4028, 0.9029, 0.9935], ["Se", 0.4037, 0.905, 0.1288], ["W", 0.9043, 0.5713, 0.0613], ["Se", 0.5709, 0.2375, 0.993], ["Se", 0.5718, 0.2375, 0.1277], ["W", 0.069, 0.9038, 0.0611], ["Se", 0.738, 0.5715, 0.9935], ["Se", 0.737, 0.5708, 0.1286], ["W", 0.0716, 0.4041, 0.0614], ["Se", 0.7372, 0.0703, 0.9933], ["Se", 0.7375, 0.0712, 0.1286], ["O", 0.0868, 0.8361, 0.5202], ["Y", 0.781, 0.7635, 0.5976], ["N", 0.9344, 0.8256, 0.7568], ["O", 0.215, 0.7862, 0.7097], ["O", 0.7354, 0.3555, 0.3281], ["O", 0.7142, 0.0383, 0.4223], ["O", 0.8245, 0.6043, 0.5612], ["O", 0.9743, 0.9306, 0.6242], ["Hf", 0.9887, 0.0064, 0.6978], ["Hf", 0.7803, 0.8603, 0.7869], ["Hf", 0.8035, 0.6013, 0.7487], ["Y", 0.6823, 0.6463, 0.4504], ["O", 0.2128, 0.5831, 0.6525], ["Hf", 0.6632, 0.9624, 0.6868], ["O", 0.4173, 0.839, 0.3659], ["Hf", 0.3049, 0.8116, 0.6308], ["N", 0.1817, 0.6365, 0.4756], ["O", 0.1026, 0.6076, 0.8948], ["N", 0.2626, 0.8149, 0.819], ["O", 0.2794, 0.4774, 0.4471], ["Hf", 0.3579, 0.6819, 0.4204], ["Hf", 0.336, 0.1374, 0.6821], ["O", 0.5853, 0.5542, 0.6057], ["O", 0.4539, 0.203, 0.5294], ["Hf", 0.3934, 0.8042, 0.7637], ["Hf", 0.8342, 0.9921, 0.4687], ["N", 0.9191, 0.6893, 0.3084], ["O", 0.0879, 0.9296, 0.2382], ["Y", 0.4545, 0.6252, 0.6456], ["O", 0.4534, 0.8288, 0.476], ["O", 0.4405, 0.9426, 0.5656], ["Hf", 0.1516, 0.2326, 0.4694], ["N", 0.5092, 0.2911, 0.6363], ["O", 0.6451, 0.8502, 0.6187], ["Hf", 0.5798, 0.8737, 0.5424], ["O", 0.7569, 0.0968, 0.3213], ["Hf", 0.4359, 0.369, 0.5681], ["O", 0.1874, 0.6831, 0.2505], ["O", 0.1137, 0.2925, 0.3872], ["N", 0.9267, 0.0535, 0.8083], ["N", 0.034, 0.0324, 0.481], ["O", 0.3379, 0.5634, 0.3402], ["N", 0.4992, 0.1581, 0.3763], ["Hf", 0.3434, 0.9673, 0.3715], ["O", 0.9633, 0.4571, 0.5604], ["O", 0.5465, 0.4531, 0.5012], ["O", 0.1038, 0.5766, 0.3631], ["Hf", 0.2043, 0.0958, 0.2907], ["N", 0.8363, 0.4285, 0.6746], ["Y", 0.5354, 0.3131, 0.3129], ["Hf", 0.9179, 0.8798, 0.3262], ["O", 0.056, 0.3643, 0.2745], ["O", 0.4523, 0.8198, 0.683], ["N", 0.2661, 0.9432, 0.4469], ["Y", 0.8807, 0.5276, 0.3737], ["O", 0.9053, 0.322, 0.3817], ["Hf", 0.1793, 0.346, 0.6729], ["N", 0.6768, 0.6548, 0.8075], ["N", 0.3058, 0.0025, 0.6269], ["N", 0.9972, 0.6109, 0.7704], ["O", 0.1585, 0.7114, 0.5771], ["O", 0.0338, 0.3711, 0.8292], ["O", 0.3163, 0.4398, 0.6031], ["N", 0.0182, 0.0778, 0.302], ["O", 0.307, 0.6158, 0.7839], ["Hf", 0.9684, 0.2142, 0.3258], ["Y", 0.1807, 0.5094, 0.563], ["Hf", 0.0403, 0.5524, 0.6951], ["N", 0.6549, 0.1268, 0.6566], ["N", 0.718, 0.8199, 0.5125], ["Y", 0.4664, 0.4538, 0.7826], ["O", 0.91, 0.6858, 0.4444], ["Hf", 0.8696, 0.273, 0.645], ["Hf", 0.9368, 0.2302, 0.7747], ["N", 0.027, 0.3782, 0.7117], ["Hf", 0.5281, 0.1405, 0.5925], ["O", 0.7201, 0.3037, 0.5761], ["N", 0.3858, 0.2022, 0.2373], ["N", 0.8334, 0.8759, 0.3996], ["Hf", 0.0608, 0.8895, 0.4396], ["O", 0.6811, 0.262, 0.4561], ["O", 0.1834, 0.168, 0.6504], ["Hf", 0.1176, 0.8341, 0.7716], ["O", 0.7927, 0.6381, 0.6708], ["Hf", 0.1243, 0.5669, 0.8199], ["N", 0.0013, 0.2814, 0.4883], ["Hf", 0.8271, 0.2871, 0.5111], ["O", 0.1748, 0.0296, 0.7391], ["Hf", 0.1833, 0.5461, 0.2979], ["Hf", 0.7176, 0.4674, 0.622], ["O", 0.3216, 0.2563, 0.4317], ["Hf", 0.6394, 0.2525, 0.7257], ["Hf", 0.1391, 0.1224, 0.8066], ["Hf", 0.5089, 0.2832, 0.4495], ["O", 0.0431, 0.3054, 0.6104], ["O", 0.7531, 0.205, 0.7691], ["N", 0.5661, 0.4465, 0.3905], ["Y", 0.6425, 0.8802, 0.3588], ["O", 0.8757, 0.1129, 0.6874], ["O", 0.3085, 0.9741, 0.2909], ["O", 0.599, 0.8876, 0.7687], ["O", 0.1296, 0.9535, 0.8437], ["O", 0.4502, 0.1066, 0.7358], ["O", 0.5327, 0.6844, 0.4113], ["O", 0.3247, 0.2923, 0.3216], ["O", 0.9159, 0.4672, 0.4609], ["O", 0.7281, 0.818, 0.289], ["O", 0.3676, 0.4601, 0.7088], ["O", 0.7304, 0.0759, 0.5315], ["O", 0.303, 0.2834, 0.825], ["O", 0.3963, 0.7082, 0.5765], ["Hf", 0.9831, 0.6216, 0.5177], ["Hf", 0.7016, 0.1916, 0.3786], ["Hf", 0.1235, 0.8068, 0.2777], ["O", 0.2434, 0.244, 0.5388], ["O", 0.1067, 0.2105, 0.7394], ["Hf", 0.0712, 0.434, 0.4316], ["Y", 0.1474, 0.0323, 0.5695], ["N", 0.629, 0.4158, 0.7531], ["N", 0.1198, 0.9246, 0.354], ["O", 0.7753, 0.8711, 0.706], ["Hf", 0.3729, 0.4227, 0.3821], ["Hf", 0.2818, 0.8313, 0.5059], ["H", 0.8544, 0.6362, 0.2774], ["H", 0.4009, 0.1367, 0.2148], ["H", 0.7252, 0.8438, 0.2522], ["H", 0.3885, 0.2731, 0.2115], ["H", 0.1938, 0.9602, 0.8704], ["H", 0.038, 0.5296, 0.9152], ["H", 0.2809, 0.8373, 0.8589], ["H", 0.6879, 0.6205, 0.8444]]}, "definitions": "The barrier for holes is the channel's valence edge less the insulator's, and that for electrons is the insulator's conduction edge less the channel's. By our own rule, the glass's valence edge passes over one filled level for every 20 anions, which in oxides usually puts it 0.2 to 0.7 eV under the highest, and with nitrogen can put it further. Its conduction edge passes over up to as many empty levels that are spread over fewer than ten atoms.", "run_times": ["r²SCAN and HSE06 on the channel in our DFT code, 2 runs (3 to 12 atoms): 24 to 45 s each on 16 vCPUs (AMD EPYC, Intel Xeon).", "melt, quench and vibrations of the glass with PET-MAD, 6 runs (106 atoms): 1,800 to 2,693 s each on 4 vCPUs (AMD EPYC).", "r²SCAN relaxation of the glass in our DFT code, 6 runs (106 atoms): 135 to 585 s each on 16 vCPUs (AMD EPYC).", "levels of the glass in our DFT code, once with HSE06 and twice with dielectric-dependent PBE0, 6 runs (106 atoms): 565 to 1,145 s each on 16 vCPUs (AMD EPYC).", "melt and quench of the film with PET-MAD, 16 runs (131 atoms): 1,920 to 2,799 s each on 4 vCPUs (AMD EPYC).", "relaxation of the sheet on the film with PET-MAD and D3, 16 runs (167 atoms): 515 to 703 s each on 4 vCPUs (AMD EPYC).", "r²SCAN+rVV10 relaxation of the stack in our DFT code, 16 runs (167 atoms): 125 to 230 s each on 16 vCPUs (AMD EPYC)."]}